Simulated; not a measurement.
{"formula": "SnF2", "space_group": "P2_12_12_1", "property": "Seebeck coefficient against doping and temperature", "of": {"carriers": "holes"}, "method": {"name": "Boltzmann equation at a constant relaxation time, on r²SCAN's bands with spin–orbit coupling", "program": "The DFT code and BoltzTraP2 26.3.1", "known_error": "In our only tests with gaps over 1 eV in r²SCAN, on three oxides and TiCoSb, whose gaps reach 2.2 eV, it fell short of all 14 measured coefficients, typically by a third. Our checks add no k-points between the lines that a note describes, so a value can occasionally be off by several times what they show, above all where many bands cross near an edge, as in a supercell."}, "notes": ["Each mass is that of one parabolic band with as many holes and the same conductivity or Seebeck coefficient.", "The values without an axis are for grains of all orientations side by side.", "While one sign of carrier conducts, the coefficient depends on how the relaxation time changes with energy, and not on its length. The second set of values has scattering in proportion to the density of states, which in doped crystals missed measurements by more, nearly always falling short, and sometimes had the wrong sign.", "The highest power factor is sought among the dopings of 10¹⁷ to 10²¹ per cm³ that give the coefficient the carriers' own sign, and leave the Fermi level within 0.5 eV of the gap.", "Doping only moves the Fermi level in the static crystal's bands, which is crude at 10²¹ per cm³. Phonon drag and polarons are left out, and whether the crystal can be so doped or so heated isn't calculated.", "The remaining notes are on the crystal's structure and ground state.", "A real form can lie above another if it is made at high pressure or temperature. DFT can also misrank two forms, as r²SCAN puts rutile above anatase, and hcp Co above bcc.", "The gap of a halide in r²SCAN is typically 25 to 35% too narrow, by our tests."], "structure": {"cell": {"a": 4.943, "b": 5.164, "c": 8.584}, "sites": [["Sn", "4a", 0.2446, -0.0005, 0.3773], ["F", "4a", 0.0437, 0.6252, 0.4698], ["F", "4a", 0.1039, 0.2637, 0.7159]], "relaxed_in": "r²SCAN", "starting_structure": "a calculated one from the Materials Project"}, "values": {"net_doping_per_cm3": [1e+18, 1e+19, 1e+20, 1e+21], "seebeck_coefficient_microvolt_per_K": {"300 K": [546, 349, 166, 52], "600 K": [641, 443, 251, 96], "900 K": [699, 501, 306, 134]}, "seebeck_coefficient_with_scattering_by_density_of_states_microvolt_per_K": {"300 K": [497, 301, 124, 25], "600 K": [585, 387, 196, 48], "900 K": [636, 438, 243, 73]}, "seebeck_coefficient_by_axis_microvolt_per_K": {"a": {"300 K": [546, 349, 166, 50], "600 K": [641, 443, 250, 95], "900 K": [697, 499, 304, 131]}, "b": {"300 K": [548, 351, 168, 52], "600 K": [645, 447, 254, 100], "900 K": [704, 506, 311, 140]}, "c": {"300 K": [544, 347, 164, 54], "600 K": [638, 440, 247, null], "900 K": [695, 496, 301, 130]}}, "conductivity_over_relaxation_time_1e18_per_ohm_m_s": {"300 K": [0.018, 0.18, 1.8, 15], "600 K": [0.017, 0.17, 1.7, 15], "900 K": [0.016, 0.16, 1.5, 14]}, "conductivity_over_relaxation_time_by_axis_1e18_per_ohm_m_s": {"a": {"300 K": [0.016, 0.16, 1.6, 14], "600 K": [0.015, 0.15, 1.5, 13], "900 K": [0.014, 0.14, 1.4, 12]}, "b": {"300 K": [0.018, 0.18, 1.8, 16], "600 K": [0.017, 0.17, 1.7, 16], "900 K": [0.016, 0.16, 1.6, 15]}, "c": {"300 K": [0.02, 0.2, 2.0, 16], "600 K": [0.019, 0.19, 1.8, 16], "900 K": [0.017, 0.17, 1.7, 14]}}, "fermi_level_below_the_valence_band_top_eV": {"300 K": [-0.1, -0.04, 0.04, 0.22], "600 K": [-0.26, -0.14, -0.01, 0.2], "900 K": [-0.44, -0.26, -0.07, 0.17]}, "conductivity_mass_in_electron_masses": {"300 K": [1.6, 1.6, 1.6, 1.8], "600 K": [1.7, 1.7, 1.7, 1.9], "900 K": [1.8, 1.8, 1.8, 2.0]}, "seebeck_mass_in_electron_masses": {"300 K": [1.5, 1.5, 1.5, 1.8], "600 K": [1.6, 1.6, 1.6, 1.7], "900 K": [1.6, 1.6, 1.6, 1.7]}, "highest_power_factor_over_relaxation_time_1e10_W_per_m_K2_s": {"300 K": 5.0, "600 K": 14, "900 K": 25}, "doping_at_that_power_factor_per_cm3": {"300 K": 2e+20, "600 K": 6e+20, "900 K": 9e+20}, "seebeck_coefficient_at_that_power_factor_microvolt_per_K": {"300 K": 130, "600 K": 127, "900 K": 143}, "gap_of_these_bands_eV": 3.64}, "ground_state": {"method": "r²SCAN", "program": "dft", "energy_above_hull_meV_per_atom": 8, "magnetic_order": "none"}, "notes_on_the_results": {"notes": ["The bands have a gap of 3.64 eV, against a gap of 3.66 eV without spin–orbit coupling.", "Within 0.3 eV of their top, the valence bands have maxima at Γ (one valley).", "The sums count the calculated bands' states within 1.2 eV of the band edges, with BoltzTraP2's limit on the Fermi function's argument (fd._FD_XMAX) set to 60. For the second set, our script finds the mean squared velocity at each energy in bins of 0.005 meV, on up to eight randomly shifted k-meshes.", "BoltzTraP2 interpolated the bands from 686 k-points that symmetry leaves distinct, and misses further points near the edges by about 1 meV. The crystal's lattice planes lie up to 8.6 Å apart, so each k-point near a band edge was put on a line of 12 across the zone, at right angles to those planes. As a check, the sums were repeated with lines of half as many, and with a Fourier series that is smoother from one line to the next, each time with other random shifts. That changes the given tables of Seebeck coefficients and conductivities by 4% or less, with a coefficient's size taken as at least 86 μV/K and at most 500. Any that it changes by over 5%, or doesn't give, is null, as is an axis's coefficient wherever its conductivity is. So is any mass or power factor that rests on one, or itself changes by over 10%, or whose best doping isn't settled.", "The remaining notes are on the crystal's structure and ground state.", "The crystal lies 8 meV per atom above another structure of this formula, one from our own calculations in space group Pbcn."]}, "run_times": {"this_property": ["r²SCAN+SOC single point with band energies, 5 runs (12 atoms, 48 k-points): from 21 s (bands at 42 k-points) to 4.8 min (bands at 220 k-points) on 16 vCPUs, summing to 11 min.", "BoltzTraP2, band interpolation and Boltzmann transport, 3 runs (12 atoms, 16 bands): from 26 s to 32 s (both of those: 686 irreducible k-points) on 4 vCPUs (AMD EPYC), summing to 86 s.", "BoltzTraP2, band interpolation and search for valleys (12 atoms, 16 bands, 252 irreducible k-points): 2 s on 4 vCPUs (Intel Xeon).", "Together these used 3.2 vCPU-hours."]}}